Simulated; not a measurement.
{"formula": "NaBH4", "space_group": "P4_2/nmc", "property": "the elastic constants, and the bulk, shear and Young's moduli", "method": {"name": "small strains, starting from the crystal as relaxed in rev-vdW-DF2", "program": "VASP 6.6.1", "run_in": "rev-vdW-DF2", "as_run": ["VASP strained the relaxed crystal, in rev-vdW-DF2."], "by_quantity": ["elastic constant C₁₁, elastic constant C₁₂, elastic constant C₁₃, elastic constant C₃₃, elastic constant C₄₄, elastic constant C₆₆: rev-vdW-DF2; in the model cell's axes, which needn't be the real crystal's"], "in_general": "The cell is strained slightly along each independent direction, its atoms are relaxed, and the elastic constants are read from the stresses, in the ground state's own method and magnetic order. The moduli are Hill's means for a dense polycrystal at 0 K. They say how a perfect crystal gives at first, and nothing of when it yields or breaks. Our DFT code, VASP or ABINIT gives the forces and stresses, and our own scripts fit the constants to them. Outside our DFT code they also relax the atoms, and they correct VASP's stress for its cutoff.", "caveats": ["At room temperature it is cubic, with its BH₄ ions oriented at random. This is the ordered tetragonal form that it takes when cold."]}, "notes": ["VASP strained the relaxed crystal, in rev-vdW-DF2."], "structure": {"origin_choice": 2, "cell": {"a": 4.302, "c": 5.818}, "sites": [["Na", "2a", 0.75, 0.25, 0.75], ["B", "2b", 0.75, 0.25, 0.25], ["H", "8g", 0.25, 0.5162, 0.6291]], "relaxed_in": "rev-vdW-DF2", "starting_structure": "a calculated one from the Materials Project"}, "values": {"bulk_modulus_in_GPa": 21, "shear_modulus_in_GPa": 12, "Young's_modulus_in_GPa": 29}, "notes_on_the_results": {"notes": ["Elastic constants in GPa (atoms relaxed under strains of about 1%, x along a and y in the plane of a and b): C₁₁ = 42.0, C₁₂ = 8.1, C₁₃ = 11.4, C₃₃ = 46.3, C₄₄ = 9.3, C₆₆ = 8.6.", "A polycrystal, by Hill's mean: bulk modulus 21.3 GPa, shear modulus 11.6 GPa, Young's modulus 29.4 GPa, Poisson's ratio 0.27."]}, "run_times": {"this_calculation": ["The learned potential PET-OMat, finite-difference Hessian to precondition DFT's relaxation, 5 runs (12 atoms): 9 to 11 s each on 4 vCPUs (AMD EPYC), summing to 51 s.", "VASP, rev-vdW-DF2 relaxation in a fixed cell for the elastic constants, 5 runs (12 atoms, 245 k-points): from 25 s (1 step) to 99 s (3 steps) on 16 vCPUs, summing to 4.5 min.", "Together these used 75 vCPU-minutes."]}}